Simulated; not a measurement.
{"formula": "C2H5Cu2N5O5S", "space_group": "P2_1/c", "property": "Bader charges", "method": {"name": "r²SCAN+rVV10, with Bader's analysis of the density", "program": "our DFT code", "known_error": "In our tests on over 100 crystals, our DFT code's and VASP's mean charges of an element differed by 0.01 e in the median, and by about 0.3 e at most, in perchlorates, where our DFT code's match a calculation with all the electrons."}, "notes": ["Sites are numbered by element in the order of the structure's list, and are given only where an element's atoms differ by 0.05 e or more.", "A Bader charge is not an oxidation state: in a salt it's usually smaller, and in an alloy it also counts how the atoms share the space.", "Our own script averages the atoms' charges, and gives any maximum of the density on a bond between two like atoms of a non-metal or metalloid to those atoms.", "The remaining notes are on the crystal's structure and ground state.", "r²SCAN binds monovalent Cu in oxides too weakly against divalent Cu and the metal, by about 0.1 eV for each Cu atom in our test against measurement. So it makes Cu₂O unstable against CuO and Cu, though the real one is stable.", "Without a U, the gap in r²SCAN+rVV10 of a compound with moments on an open d shell can be several times too narrow.", "r²SCAN+rVV10 can choose the wrong magnetic order, or give one to a crystal that really has none."], "structure": {"cell": {"a": 8.03, "b": 12.109, "c": 9.255, "beta": 123.43}, "sites": [["Cu", "4e", 0.0679, 0.1069, 0.0952], ["Cu", "4e", 0.1767, 0.0361, 0.7889], ["C", "4e", 0.0621, 0.6682, 0.0554], ["C", "4e", 0.1517, 0.2391, 0.404], ["O", "4e", 0.0037, 0.5411, 0.6308], ["O", "4e", 0.3274, 0.055, 0.6838], ["O", "4e", 0.359, 0.5885, 0.5398], ["O", "4e", 0.3844, 0.6153, 0.8121], ["O", "4e", 0.3964, 0.0703, 0.2162], ["N", "4e", 0.0585, 0.6049, 0.1709], ["N", "4e", 0.0699, 0.2474, 0.9967], ["N", "4e", 0.0793, 0.1526, 0.3018], ["N", "4e", 0.1708, 0.6507, 0.9857], ["N", "4e", 0.2895, 0.1872, 0.9123], ["H", "4e", 0.1324, 0.5751, 0.7201], ["H", "4e", 0.216, 0.721, 0.9574], ["H", "4e", 0.2822, 0.5947, 0.0499], ["H", "4e", 0.3702, 0.2216, 0.8695], ["H", "4e", 0.3838, 0.1588, 0.0369], ["S", "4e", 0.4479, 0.5482, 0.7189]], "relaxed_in": "r²SCAN+rVV10", "starting_structure": "a measured one from the Crystallography Open Database"}, "values": {"mean_charges_e": {"Cu": 1.19, "C": 1.62, "O": -1.36, "N": -1.08, "H": 0.51, "S": 4.04}, "charges_of_unlike_sites_e": {"O1": -1.17, "O2": -1.37, "O3": -1.43, "O4": -1.41, "O5": -1.42, "N1": -0.82, "N2": -1.29, "N3": -0.85, "N4": -1.25, "N5": -1.2, "H1": 0.63, "H2": 0.45, "H3": 0.49, "H4": 0.46, "H5": 0.5}, "mean_basin_volumes_Å3": {"Cu": 10.0, "C": 4.9, "O": 15.2, "N": 12.4, "H": 3.0, "S": 3.6}}, "ground_state": {"method": "r²SCAN+rVV10", "program": "our DFT code", "energy_above_hull_meV_per_atom": 139, "magnetic_order": "antiferromagnetic"}, "run_times": {"this_property": ["Our DFT code, r²SCAN+rVV10 single point with Bader charges (80 atoms, 48 k-points, spin-polarised): 2.8 min on 16 vCPUs (AMD EPYC)."]}}